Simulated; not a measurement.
{"formula": "C18H17N3O2", "space_group": "P-1", "property": "Bader charges", "method": {"name": "r²SCAN+rVV10, with Bader's analysis of the density", "program": "our DFT code", "known_error": "In our tests on over 100 crystals, our DFT code's and VASP's mean charges of an element differed by 0.01 e in the median, and by about 0.3 e at most, in perchlorates, where our DFT code's match a calculation with all the electrons."}, "notes": ["Sites are numbered by element in the order of the structure's list, and are given only where an element's atoms differ by 0.05 e or more.", "A Bader charge is not an oxidation state: in a salt it's usually smaller, and in an alloy it also counts how the atoms share the space.", "Our own script averages the atoms' charges, and gives any maximum of the density on a bond between two like atoms of a non-metal or metalloid to those atoms.", "The remaining notes are on the crystal's structure and ground state.", "In a crystal of molecules, the gap in r²SCAN+rVV10 was typically 35 to 45% narrower than by G₀W₀ in our tests."], "structure": {"cell": {"a": 9.073, "b": 9.4, "c": 10.033, "alpha": 104.61, "beta": 94.28, "gamma": 112.78}, "sites": [["C", "2i", -0.0131, 0.35, 0.1862], ["C", "2i", 0.0714, 0.8996, 0.2466], ["C", "2i", 0.0659, 0.5158, 0.2894], ["C", "2i", 0.0908, 0.0518, 0.325], ["C", "2i", 0.1132, 0.6489, 0.2214], ["C", "2i", 0.142, 0.8143, 0.3039], ["C", "2i", 0.1758, 0.7712, 0.8179], ["C", "2i", 0.1803, 0.1171, 0.4615], ["C", "2i", 0.2228, 0.9335, 0.8961], ["C", "2i", 0.2417, 0.4571, 0.1485], ["C", "2i", 0.2358, 0.8853, 0.4401], ["C", "2i", 0.2829, 0.729, 0.7407], ["C", "2i", 0.2547, 0.0365, 0.5201], ["C", "2i", 0.3039, 0.5154, 0.027], ["C", "2i", 0.3551, 0.3991, 0.2156], ["C", "2i", 0.3728, 0.0507, 0.8951], ["C", "2i", 0.4338, 0.8477, 0.7408], ["C", "2i", 0.4786, 1.0087, 0.8171], ["H", "2i", 0.0005, 0.8447, 0.1403], ["H", "2i", 0.0358, 0.1188, 0.2833], ["H", "2i", 0.0453, 0.5413, 0.3961], ["H", "2i", 0.0595, 0.6128, 0.111], ["H", "2i", 0.1394, 0.9658, 0.9556], ["H", "2i", 0.2481, 0.6037, 0.6806], ["H", "2i", 0.2291, 0.565, 0.9819], ["H", "2i", 0.2934, 0.8203, 0.4824], ["H", "2i", 0.3036, 0.4148, 0.9439], ["H", "2i", 0.3248, 0.0918, 0.6261], ["H", "2i", 0.3157, 0.3727, 0.3102], ["H", "2i", 0.3502, 0.2885, 0.1431], ["H", "2i", 0.4082, 0.1756, 0.9558], ["H", "2i", 0.4283, 0.6086, 0.0635], ["H", "2i", 0.4045, 0.8987, 0.1838], ["H", "2i", 0.48, 0.492, 0.2434], ["H", "2i", 0.5163, 0.8148, 0.6803], ["O", "2i", 0.137, 0.3479, 0.4895], ["O", "2i", 0.2547, 0.3211, 0.6715], ["N", "2i", 0.0798, 0.3214, 0.1028], ["N", "2i", 0.192, 0.2721, 0.5464], ["N", "2i", 0.2306, 0.5883, 0.2626]], "relaxed_in": "r²SCAN+rVV10", "starting_structure": "a measured one from the Crystallography Open Database"}, "values": {"mean_charges_e": {"C": 0.1, "H": 0.06, "O": -0.51, "N": -0.61}, "charges_of_unlike_sites_e": {"C1": 0.71, "C2": -0.02, "C3": 0.22, "C4": 0.0, "C5": 0.24, "C6": -0.01, "C7": -0.02, "C8": 0.22, "C9": -0.04, "C10": 0.64, "C11": -0.01, "C12": -0.05, "C13": 0.0, "C14": -0.01, "C15": -0.02, "C16": -0.03, "C17": -0.03, "C18": -0.04, "H1": 0.11, "H2": 0.11, "H3": 0.11, "H4": 0.06, "H5": 0.07, "H6": 0.1, "H7": 0.01, "H8": 0.09, "H9": 0.04, "H10": 0.11, "H11": 0.03, "H12": 0.01, "H13": 0.04, "H14": 0.02, "H15": 0.06, "H16": 0.05, "H17": 0.05, "N1": -1.21, "N2": 0.34, "N3": -0.95}, "mean_basin_volumes_Å3": {"C": 10.2, "H": 6.5, "O": 16.3, "N": 12.0}}, "ground_state": {"method": "r²SCAN+rVV10", "program": "our DFT code", "energy_above_hull_meV_per_atom": 288, "magnetic_order": "none"}, "notes_on_the_results": {"notes": ["The basins leave out 3% of the cell, where the density is under 0.001 electrons per bohr³.", "The remaining notes are on the crystal's structure and ground state.", "Its volume ends 7% smaller than in the measured structure from which it began. The calculation leaves out thermal and zero-point expansion."]}, "run_times": {"this_property": ["Our DFT code, r²SCAN+rVV10 single point with Bader charges (80 atoms, 60 k-points): 52 s on 16 vCPUs (AMD EPYC)."]}}